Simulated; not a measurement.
{"material": "monolayer PbI₂ on ZrC(100)", "family": "contacts to monolayer semiconductors", "design": {"channel": "PbI2", "contact": "ZrC", "face": null}, "system": "monolayer PbI₂ on ZrC(100)", "channel": "PbI₂", "contact": "ZrC", "contact_structure": "rock salt", "contact_face": "(100)", "method": "One unstrained sheet on a slab of the contact, relaxed in r²SCAN+rVV10 by our DFT code, with 0.1 eV of Gaussian smearing, from a structure that the learned potential PET-MAD had chosen and relaxed. The Fermi level and the electrostatic potential are from r²SCAN+rVV10 single points in our DFT code. The work of separation is from r²SCAN+rVV10 single points on the whole and its two parts, in our DFT code. The free sheet's HSE06 band edges, from our DFT code, with spin–orbit shifts from HSE06 runs with and without the coupling in our DFT code, are placed by the electrostatic potential at the sheet's innermost atoms. The values are the cells' weighted mean. The check against measurements used spin–orbit shifts from r²SCAN+rVV10 in VASP, and wasn't repeated with the shifts that are used here.", "check_against_measurements": {"summary": "Against published spectra of 18 monolayers on clean conductors (such as those of Bruix et al.), hole barriers were 0.20 eV off (root mean square, and 0.64 at worst), and the change from one channel to another 0.13 eV off, while three monolayer transistors' electron barriers (Xing et al. and Liu et al.) were 0.16 to 0.63 eV under the calculated ones. The change from one contact to another is much less sure: in those spectra it was 0.23 eV off, no better than predicting no change (0.20), and in devices, mostly of thicker flakes that were calculated as one sheet, it was 0.34 eV off against 0.42, a gain that rests on one laboratory's series, with only 5 of 14 large calculated changes measured at half their size or more. One more measured contact gave no result, as its relaxation didn't settle. A later comparison, with one spectrum each of MoSSe, WSSe, PtTe₂, phosphorene, arsenene and PbI₂ (such as that of Sakano et al.), was worse: their hole barriers were 0.38 eV off (0.73 for phosphorene), and a change of channel 0.41 eV, against 0.73 for predicting none. Beyond those, only the dichalcogenides of Mo and W, PtSe₂, InSe and GaSe were compared. The other properties, the metallic compounds and most of the other contacts weren't.", "properties": {"electron barrier": {"bar": "missed, with an error of 0.23 eV in a change of contact in spectra, against 0.20 for predicting no change, though it met the bar in devices and, over all the spectra, for a change of channel", "least_change_taken_as_resolved": "0.45 eV"}, "hole barrier": {"bar": "missed, with an error of 0.23 eV in a change of contact in spectra, against 0.20 for predicting no change, though it met the bar in devices and, over all the spectra, for a change of channel", "least_change_taken_as_resolved": "0.45 eV"}}, "failed": {"a barrier's change between two contacts, against spectra": "an error in a change of 0.23 eV, against a bar of 0.40 and 0.20 for predicting no change, though it beat that against devices"}}, "limits": "This is an ideal, clean and static contact to an undoped sheet, unlike a metal that is evaporated straight onto one. The free sheet's edges are moved rigidly, which leaves out the contact's screening of the gap and the mixing of their states. Barriers read from transistors can be far lower. Only pure Fe, Co and Ni have spin, and no charge density wave is looked for, though a contact's free top layer can relax into one. The sheet can shift one thin slab's work function by up to about 0.3 eV.", "caution": "Some of these results are doubtful; see the notes after them.", "definitions": "The electron barrier is the sheet's conduction edge less the Fermi level, and the hole barrier the Fermi level less its valence edge. The spacing is between the two facing planes of atoms. The work of separation parts the two without letting either relax.", "free_sheet": {"structure": "1T", "lattice_A": [4.556, 4.556], "ionisation_energy_eV": 6.732, "electron_affinity_eV": 4.278}, "values": {"electron_barrier_eV": -0.46, "hole_barrier_eV": 2.914, "work_function_of_slab_underside_eV": 3.94, "vacuum_level_change_on_adding_sheet_eV": -0.154, "rigid_work_of_separation_J_per_m2": 0.312, "spacing_between_outer_planes_A": 3.384}, "cells": [{"contact_thickness": "4 planes", "contact_strains": [0.0067, -0.0313], "area_A2": 53.92, "weight": 0.5, "values": {"electron_barrier_eV": -0.522, "hole_barrier_eV": 2.976, "work_function_of_slab_underside_eV": 3.876, "vacuum_level_change_on_adding_sheet_eV": -0.151, "rigid_work_of_separation_J_per_m2": 0.311, "spacing_between_outer_planes_A": 3.384}, "largest_force_eV_per_A": 0.035, "structure_from_learned_potential": {"cell_A": [[4.556, 0.0, 0.0], [-2.278, 11.836, 0.0], [0.0, 0.0, 28.254]], "symbols": ["I", "Pb", "I", "I", "Pb", "I", "I", "Pb", "I", "Zr", "Zr", "Zr", "Zr", "Zr", "C", "C", "C", "C", "C", "Zr", "Zr", "Zr", "Zr", "Zr", "C", "C", "C", "C", "C", "Zr", "Zr", "Zr", "Zr", "Zr", "C", "C", "C", "C", "C", "Zr", "Zr", "Zr", "Zr", "Zr", "C", "C", "C", "C", "C"], "positions_A": [[1.116, 5.004, 21.254], [0.883, 7.656, 19.39], [3.118, 6.387, 17.424], [3.148, 9.023, 21.233], [3.185, 11.593, 19.285], [5.375, 10.191, 17.377], [0.885, 12.902, 21.163], [1.06, 15.567, 19.356], [3.49, 14.245, 17.402], [2.271, 2.364, 14.039], [-0.001, -0.002, 14.011], [2.285, 7.1, 14.037], [-0.001, 4.73, 14.013], [0.007, 9.465, 14.039], [2.275, 0.01, 14.056], [2.297, 9.466, 14.056], [2.276, 4.731, 14.056], [-0.018, 2.37, 14.043], [0.019, 7.111, 14.057], [0.0, 2.367, 11.716], [2.278, 0.0, 11.716], [0.0, 7.102, 11.716], [2.278, 4.734, 11.716], [2.278, 9.469, 11.716], [-2.278, 11.836, 11.751], [0.0, 9.469, 11.751], [0.0, 4.734, 11.751], [2.278, 2.367, 11.751], [2.278, 7.102, 11.751], [2.278, 2.367, 9.385], [0.0, 0.0, 9.385], [2.278, 7.102, 9.385], [0.0, 4.734, 9.385], [0.0, 9.469, 9.385], [2.278, 0.0, 9.345], [2.278, 9.469, 9.345], [2.278, 4.734, 9.345], [0.0, 2.367, 9.345], [0.0, 7.102, 9.345], [0.0, 2.367, 7.072], [2.278, 0.0, 7.072], [0.0, 7.102, 7.072], [2.278, 4.734, 7.072], [2.278, 9.469, 7.072], [0.0, 0.0, 7.0], [0.0, 9.469, 7.0], [0.0, 4.734, 7.0], [2.278, 2.367, 7.0], [2.278, 7.102, 7.0]]}, "structure_after_dft": {"cell_A": [[4.556, 0.0, 0.0], [-2.278, 11.836, 0.0], [0.0, 0.0, 28.254]], "symbols": ["I", "Pb", "I", "I", "Pb", "I", "I", "Pb", "I", "Zr", "Zr", "Zr", "Zr", "Zr", "C", "C", "C", "C", "C", "Zr", "Zr", "Zr", "Zr", "Zr", "C", "C", "C", "C", "C", "Zr", "Zr", "Zr", "Zr", "Zr", "C", "C", "C", "C", "C", "Zr", "Zr", "Zr", "Zr", "Zr", "C", "C", "C", "C", "C"], "positions_A": [[1.073, 5.0, 21.24], [0.912, 7.662, 19.363], [3.163, 6.38, 17.442], [3.174, 9.012, 21.226], [3.242, 11.592, 19.284], [5.438, 10.227, 17.396], [0.903, 12.894, 21.171], [0.994, 15.558, 19.336], [3.382, 14.261, 17.414], [2.272, 2.367, 14.019], [-0.003, 0.002, 14.004], [2.282, 7.1, 14.022], [-0.002, 4.734, 14.005], [0.004, 9.471, 14.023], [2.273, 0.005, 14.056], [2.292, 9.467, 14.053], [2.274, 4.73, 14.055], [-0.017, 2.366, 14.043], [0.014, 7.103, 14.054], [0.0, 2.367, 11.713], [2.278, 0.0, 11.713], [0.0, 7.102, 11.713], [2.278, 4.734, 11.713], [2.278, 9.469, 11.713], [-2.278, 11.836, 11.735], [0.0, 9.469, 11.735], [0.0, 4.734, 11.735], [2.278, 2.367, 11.735], [2.278, 7.102, 11.735], [2.278, 2.367, 9.374], [0.0, 0.0, 9.374], [2.278, 7.102, 9.374], [0.0, 4.734, 9.374], [0.0, 9.469, 9.374], [2.278, 0.0, 9.348], [2.278, 9.469, 9.348], [2.278, 4.734, 9.348], [0.0, 2.367, 9.348], [0.0, 7.102, 9.348], [0.0, 2.367, 7.074], [2.278, 0.0, 7.074], [0.0, 7.102, 7.074], [2.278, 4.734, 7.074], [2.278, 9.469, 7.074], [0.0, 0.0, 7.022], [0.0, 9.469, 7.022], [0.0, 4.734, 7.022], [2.278, 2.367, 7.022], [2.278, 7.102, 7.022]]}}, {"contact_thickness": "5 planes", "contact_strains": [0.0067, -0.0313], "area_A2": 53.92, "weight": 0.5, "values": {"electron_barrier_eV": -0.398, "hole_barrier_eV": 2.852, "work_function_of_slab_underside_eV": 4.004, "vacuum_level_change_on_adding_sheet_eV": -0.156, "rigid_work_of_separation_J_per_m2": 0.312, "spacing_between_outer_planes_A": 3.384}, "largest_force_eV_per_A": 0.005, "structure_from_learned_potential": {"cell_A": [[4.556, 0.0, 0.0], [-2.278, 11.836, 0.0], [0.0, 0.0, 30.635]], "symbols": ["I", "Pb", "I", "I", "Pb", "I", "I", "Pb", "I", "Zr", "Zr", "Zr", "Zr", "Zr", "C", "C", "C", "C", "C", "Zr", "Zr", "Zr", "Zr", "Zr", "C", "C", "C", "C", "C", "Zr", "Zr", "Zr", "Zr", "Zr", "C", "C", "C", "C", "C", "Zr", "Zr", "Zr", "Zr", "Zr", "C", "C", "C", "C", "C", "Zr", "Zr", "Zr", "Zr", "Zr", "C", "C", "C", "C", "C"], "positions_A": [[1.126, 0.275, 23.635], [0.902, 2.923, 21.768], [3.136, 1.651, 19.806], [3.168, 4.287, 23.614], [3.199, 6.857, 21.668], [5.383, 5.459, 19.757], [0.896, 8.168, 23.543], [1.071, 10.834, 21.737], [3.49, 9.512, 19.788], [2.284, 2.365, 16.411], [-0.002, -0.004, 16.388], [2.276, 7.099, 16.386], [0.005, 4.731, 16.413], [-0.006, 9.465, 16.414], [2.275, -0.003, 16.438], [2.261, 9.472, 16.425], [2.296, 4.731, 16.436], [0.018, 2.377, 16.437], [-0.004, 7.112, 16.438], [0.0, 2.367, 14.089], [2.278, 0.0, 14.089], [0.0, 7.102, 14.089], [2.278, 4.734, 14.089], [2.278, 9.469, 14.089], [-2.278, 11.836, 14.127], [0.0, 9.469, 14.127], [0.0, 4.734, 14.127], [2.278, 2.367, 14.127], [2.278, 7.102, 14.127], [2.278, 2.367, 11.736], [0.0, 0.0, 11.736], [2.278, 7.102, 11.736], [0.0, 4.734, 11.736], [0.0, 9.469, 11.736], [2.278, 0.0, 11.73], [2.278, 9.469, 11.73], [2.278, 4.734, 11.73], [0.0, 2.367, 11.73], [0.0, 7.102, 11.73], [0.0, 2.367, 9.392], [2.278, 0.0, 9.392], [0.0, 7.102, 9.392], [2.278, 4.734, 9.392], [2.278, 9.469, 9.392], [0.0, 0.0, 9.354], [0.0, 9.469, 9.354], [0.0, 4.734, 9.354], [2.278, 2.367, 9.354], [2.278, 7.102, 9.354], [2.278, 2.367, 7.079], [0.0, 0.0, 7.079], [2.278, 7.102, 7.079], [0.0, 4.734, 7.079], [0.0, 9.469, 7.079], [2.278, 0.0, 7.0], [2.278, 9.469, 7.0], [2.278, 4.734, 7.0], [0.0, 2.367, 7.0], [0.0, 7.102, 7.0]]}, "structure_after_dft": {"cell_A": [[4.556, 0.0, 0.0], [-2.278, 11.836, 0.0], [0.0, 0.0, 30.635]], "symbols": ["I", "Pb", "I", "I", "Pb", "I", "I", "Pb", "I", "Zr", "Zr", "Zr", "Zr", "Zr", "C", "C", "C", "C", "C", "Zr", "Zr", "Zr", "Zr", "Zr", "C", "C", "C", "C", "C", "Zr", "Zr", "Zr", "Zr", "Zr", "C", "C", "C", "C", "C", "Zr", "Zr", "Zr", "Zr", "Zr", "C", "C", "C", "C", "C", "Zr", "Zr", "Zr", "Zr", "Zr", "C", "C", "C", "C", "C"], "positions_A": [[1.073, 0.274, 23.615], [0.924, 2.931, 21.738], [3.171, 1.644, 19.817], [3.188, 4.274, 23.607], [3.258, 6.861, 21.672], [5.451, 5.497, 19.777], [0.924, 8.168, 23.557], [1.002, 10.826, 21.715], [3.398, 9.512, 19.792], [2.283, 2.365, 16.4], [-0.001, -0.001, 16.384], [2.276, 7.103, 16.382], [0.004, 4.736, 16.401], [-0.006, 9.469, 16.399], [2.274, -0.004, 16.432], [2.261, 9.468, 16.422], [2.291, 4.733, 16.43], [0.014, 2.368, 16.431], [-0.005, 7.106, 16.432], [0.0, 2.367, 14.087], [2.278, 0.0, 14.087], [0.0, 7.102, 14.087], [2.278, 4.734, 14.087], [2.278, 9.469, 14.087], [-2.278, 11.836, 14.116], [0.0, 9.469, 14.116], [0.0, 4.734, 14.116], [2.278, 2.367, 14.116], [2.278, 7.102, 14.116], [2.278, 2.367, 11.735], [0.0, 0.0, 11.735], [2.278, 7.102, 11.735], [0.0, 4.734, 11.735], [0.0, 9.469, 11.735], [2.278, 0.0, 11.732], [2.278, 9.469, 11.732], [2.278, 4.734, 11.732], [0.0, 2.367, 11.732], [0.0, 7.102, 11.732], [0.0, 2.367, 9.383], [2.278, 0.0, 9.383], [0.0, 7.102, 9.383], [2.278, 4.734, 9.383], [2.278, 9.469, 9.383], [0.0, 0.0, 9.351], [0.0, 9.469, 9.351], [0.0, 4.734, 9.351], [2.278, 2.367, 9.351], [2.278, 7.102, 9.351], [2.278, 2.367, 7.081], [0.0, 0.0, 7.081], [2.278, 7.102, 7.081], [0.0, 4.734, 7.081], [0.0, 9.469, 7.081], [2.278, 0.0, 7.032], [2.278, 9.469, 7.032], [2.278, 4.734, 7.032], [0.0, 2.367, 7.032], [0.0, 7.102, 7.032]]}}], "notes_on_the_results": {"notes": ["a negative electron barrier means that there is none, and its size is overstated, by up to 0.62 eV, since in the slab's own method, which has no spin–orbit coupling, that band begins to fill so much later"]}, "run_times": ["starting structure from the learned potential PET-MAD, 2 runs (49 to 59 atoms): 32 to 34 s each on 16 vCPUs (Intel Xeon).", "r²SCAN+rVV10 relaxation in our DFT code, 2 runs (49 to 59 atoms): 85 to 300 s each on 16 vCPUs (AMD EPYC, Intel Xeon).", "r²SCAN+rVV10 single point in our DFT code, 2 runs (49 to 59 atoms): 94 to 184 s each on 16 vCPUs (Intel Xeon).", "r²SCAN+rVV10 single points on the whole and its two parts in our DFT code, 2 runs (49 to 59 atoms): 189 to 538 s each on 16 vCPUs (Intel Xeon).", "HSE06 run on the free sheet of PbI₂ for its spin–orbit shifts, without the coupling, started from r²SCAN, in our DFT code (3 atoms): 760 s on 16 vCPUs (Intel Xeon).", "HSE06 run on the free sheet of PbI₂ for its spin–orbit shifts, with the coupling, started from r²SCAN, in our DFT code (3 atoms): 3,174 s on 16 vCPUs (Intel Xeon)."]}